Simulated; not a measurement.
{"reaction": "[Ru(OH)₄(H₂O)₂] + C₂H₂O₄ ⇌ [RuO(C₂O₄)(H₂O)₃] + 2 H₂O", "what": "Exchange of hydroxide, oxide or water for C₂H₂O₄, to give Ru(IV) with 1 × oxalate, at a net charge of 0", "ligand": {"name": "oxalate", "as_a_neutral_molecule": "C₂H₂O₄", "SMILES_without_its_movable_protons,_and_with_its_donors_numbered": "[O-:1]C(=[O:2])C([O-:3])=[O:4]"}, "about": "An equilibrium in water at 25 °C and infinite dilution, of the sort that decides what wet etches, cleans and polishes dissolve and keep in solution. A complex here has one central atom, and is given in its lowest form found, with whatever number of bound waters that has. Ions and ligands are crossed to fill series, so many of these species would really precipitate, polymerise or react further, or form too slowly to be seen, and none of that is considered.", "series": ["Exchange of hydroxide, oxide or water for C₂H₂O₄, to give M(IV) with 1 × oxalate, at a net charge of 0", "Exchange of hydroxide, oxide or water for L, with a charge of 0, to give Ru(IV) with 1 × L, at a net charge of 0", "Exchange of hydroxide, oxide or water for C₂H₂O₄, to give Ru(IV) with n × oxalate, at a net charge of 0", "Exchange of hydroxide, oxide or water for C₂H₂O₄, to give Ru(IV) with 1 × oxalate, at a net charge of q"], "method": {"solvent": "There are two models of the water, both inside a continuum. The fuller one gives each solute 12 explicit outer waters, beyond any that are bound to its centre. The other has no outer waters. The continuum has no hydrogen bonds, and hydrates small or highly charged ions too weakly, so without outer waters a reaction that neutralises charge is often too favourable by many powers of ten.", "structures": "The learned potential OrbMol-v2, with a cheap continuum and corrections from DFT, searched the number of bound waters, the donors, the protons' places, the shape and the conformation. The lowest forms were then relaxed in B3LYP-D4 by PySCF, in C-PCM water with SMD's radii, with def2-SVP on H to F, def2-TZVP on heavier atoms (less the main groups' f functions), and diffuse functions on N, chalcogens and halogens. They were ranked by their free energy in ωB97M-V, the main method, less 8 kJ/mol for each bound water, which is our estimate of its gain from outer waters. The lowest was given outer waters, as were any close second and any likely form with one or two more bound waters, which may last only among outer ones. The lowest of those was then taken, by that method and the potential's vibrations, or by DFT's own where those were in doubt. It's used in every method. The model with no outer waters uses the form from which that cluster was begun, which needn't be its own lowest. Except under its clusters, a species is described below as it is with no outer waters.", "outer_waters": "The learned potential searched about 250 arrangements of the outer waters on that form, and B3LYP-D4 relaxed the whole of the likeliest cluster in which the solute keeps its protons and ligands. Its vibrations are from one-sided differences of DFT's forces, less the potential's estimate of their anharmonic error. A solute X has the chemical potential of X(H₂O)₁₂, less that of (H₂O)₁₂ at a twelfth of the liquid's concentration. One minimum so stands for the liquid's many arrangements. Bound waters may come off as it relaxes, which leaves more than 12 outer ones, and those further ones are subtracted at water's own chemical potential. The solute's conformation isn't searched again among the waters, so it may keep an inner hydrogen bond that they would really open. A free ligand, or an ion with only water's ligands, usually has the mean of two or three independent searches. Any CCSD(T) value with outer waters is ωB97M-V's, plus what CCSD(T) changes in the reaction without them, in which each proton is for this counted as H₃O⁺ less H₂O. There is none if a species has another form among the waters.", "free_energies": "All methods share the terms for nuclear motion: a rigid rotor with B3LYP-D4's unscaled harmonic vibrations, from differences of its forces, with Grimme's free-rotor entropy for modes under about 100 cm⁻¹. Small imaginary wavenumbers, which waters' nearly free turns often give, count as real. The terms include the spin's multiplicity and the symmetry number, which for a complex and its clusters is that of its donors on the nearest ideal polyhedron, halved if it's chiral and its ligand isn't. A linear complex has the whole molecule's, if that is larger. Other forms, conformers and orbital degeneracy aren't counted. Solutes are at 1 mol/L, and water is the pure liquid.", "energies": "Final energies are single points by PySCF, in the def2-TZVPD basis with density fitting, in SMD's continuum of water at 25 °C, with SMD18's radii for Br and I and at least 2 Å for each metal. Elements past Kr have def2's scalar-relativistic core potentials, and there is no other relativity, no spin–orbit coupling and no counterpoise correction. The second continuum is C-PCM, with 1.2 times the van der Waals radii (1.32 Å for H, and at least 2.4 Å for metals) and no surface tensions. The values in a vacuum are on the same structures. There most ions with two or more negative charges don't bind their last electrons, which only the basis holds in. Open shells are unrestricted. Several fillings of the centre's open shell were tried where its levels lie close.", "water": "With outer waters, a water molecule's chemical potential is the step from (H₂O)₁₂ to (H₂O)₁₃, by the means of about 16 searches of each. Without them, it's that of one molecule in the continuum, at 55.34 mol/L.", "properties": "Charges, spins and Wiberg's bond orders are of ωB97M-V's orbitals in SMD, in intrinsic atomic orbitals that are built on the free atoms' Hartree–Fock orbitals. The frontier levels are that calculation's too, where the lowest empty one is often a diffuse state, and the dipole is about the centre of mass.", "tests": "Of 464 species that were searched again with twice the starts, 13 came out over 14 kJ/mol lower with outer waters, which is 2.5 powers of ten in a constant, and 13 as much higher. The largest fall was 25 kJ/mol. Of 925 searches of outer waters on ions that had several, 1 ended over 25 kJ/mol above their middle one, or the lower of two. Such a stray is left out, but wouldn't be noticed in a complex with a ligand, which nearly always has only one. In 189 reactions with no outer waters, ωB97M-V/def2-QZVPPD was 2.9 kJ/mol from the main method on average (4.2% of their free energies' mean size). In 189 reactions with no outer waters, ωB97M-V by Psi4 was 0.9 kJ/mol from the main method on average (1.3% of their free energies' mean size).", "runs": "The runs below include those on rival forms, whose warnings needn't apply to the forms that are used."}, "results": [{"model": "with 12 outer waters", "equation": "[Ru(OH)₄(H₂O)₂] + C₂H₂O₄ ⇌ [RuO(C₂O₄)(H₂O)₃] + 2 H₂O", "known_error": "We found too few measured constants of this sort to check it. As a rough guide, this is the check of our binding constants. Against 553 binding constants that were measured, or follow from measured constants, ωB97M-V's values with 12 outer waters were 2.5 powers of ten off on average (50% of their mean size), with a mean error of +1.8.", "scatter": "Independent searches of one solute's outer waters scatter by about 6 kJ/mol, which here is a standard deviation of about 1.4 in the value.", "log₁₀ K of exchange": {"ωB97M-V": 8.3, "PBE0-D3(BJ)": 9.0, "r²SCAN-D4": 6.0}, "agreement": "The 3 methods agree in sign, and span 3.0, or 36% of ωB97M-V's value. They share the structures and the model of the water, whose errors aren't in that spread."}, {"model": "with no outer waters", "equation": "[Ru(OH)₄(H₂O)₂] + C₂H₂O₄ ⇌ [RuO(C₂O₄)(H₂O)₃] + 2 H₂O", "known_error": "We found too few measured constants of this sort to check it. As a rough guide, this is the check of our binding constants. Against 553 binding constants that were measured, or follow from measured constants, ωB97M-V's values with no outer waters were 9.3 powers of ten off on average (185% of their mean size), with a mean error of +9.3.", "log₁₀ K of exchange": {"ωB97M-V": 15.1, "PBE0-D3(BJ)": 14.6, "r²SCAN-D4": 13.2, "LC-ωPBE-D3(BJ)": 15.2}, "agreement": "The 4 methods agree in sign, and span 2.0, or 13% of ωB97M-V's value. They share the structures and the model of the water, whose errors aren't in that spread.", "in_another_continuum": {"ωB97M-V in C-PCM": 13.5}}], "free_energy's_parts_kJ_per_mol": {"ωB97M-V energy in a vacuum": 36.7, "ωB97M-V SMD solvation": -111.4, "B3LYP-D4 nuclear motion, with spin and symmetry": -11.4, "total with no outer waters": -86.1, "ωB97M-V change to the model with outer waters": 38.9, "total with 12 outer waters": -47.2}, "species": [{"species": "[Ru(OH)₄(H₂O)₂]", "spin": "triplet", "spins_tried": ["triplet", "singlet"], "ωB97M-V_⟨S²⟩": 2.009, "coordination_number": 6, "shape": "octahedral", "opposite_each_other": ["H₂O and OH", "H₂O and OH", "OH and OH"], "bonds_to_the_centre": [{"donor": "OH", "B3LYP-D4_lengths_Å": [1.929, 1.934, 1.95, 1.952], "ωB97M-V_bond_orders": [0.72, 0.7, 0.64, 0.62]}, {"donor": "H₂O", "B3LYP-D4_lengths_Å": [2.162, 2.179], "ωB97M-V_bond_orders": [0.24, 0.23]}], "ωB97M-V_charges_e": {"Ru": 1.66, "OH, on average": -0.5, "H₂O, on average": 0.17}, "ωB97M-V_spin_on_the_centre": 1.62, "most_positive_proton": {"on": "O", "ωB97M-V_charge_e": 0.441, "B3LYP-D4_bond_length_Å": 0.972}, "ωB97M-V_levels_eV": {"highest filled": -9.593, "lowest empty": -0.676}, "ωB97M-V_dipole_D": 7.55, "ωB97M-V_SMD_solvation_energy_kJ_per_mol": -168.4, "B3LYP-D4_zero_point_energy_kJ_per_mol": 272.6, "symmetry_number": 2, "searched": {"relaxations by the learned potential": 660, "constitutions ranked by DFT": 35, "forms that DFT began to relax": 18}, "other_forms": [{"form": "[Ru(OH)₄(H₂O)]", "spin": "singlet", "shape": "trigonal bipyramidal", "donors": {"OH": 4, "H₂O": 1}, "free_energy_above_it_with_no_outer_waters_kJ_per_mol": {"ωB97M-V": -3.7, "PBE0-D3(BJ)": -0.7, "r²SCAN-D4": 13.5, "LC-ωPBE-D3(BJ)": 5.0}}, {"form": "[Ru(OH)₄(H₂O)₂]", "spin": "singlet", "shape": "octahedral", "donors": {"OH": 4, "H₂O": 2}, "free_energy_above_it_with_no_outer_waters_kJ_per_mol": {"ωB97M-V": 23.1, "PBE0-D3(BJ)": 33.4, "r²SCAN-D4": 35.5, "LC-ωPBE-D3(BJ)": 38.4}}], "forms_compared_with_outer_waters": {"about": "Each is from its own search, and as DFT left it. Their free energies are by ωB97M-V and the learned potential's vibrations, and are unsure by about 10 kJ/mol. ", "forms": [{"form": "[Ru(OH)₄(H₂O)₂]", "spin": "triplet", "shape": "octahedral", "donors": {"OH": 4, "H₂O": 2}, "free_energy_kJ_per_mol": 0}, {"form": "[Ru(OH)₄(H₂O)]", "spin": "singlet", "shape": "trigonal bipyramidal", "donors": {"OH": 4, "H₂O": 1}, "free_energy_kJ_per_mol": 35}]}, "its_clusters_with_outer_waters": [{"hydrogen_bonds_given_to_the_outer_waters": 7, "hydrogen_bonds_taken_from_them": 6, "ωB97M-V_charge_on_them_e": -0.02, "B3LYP-D4_bonds_to_the_centre_Å": {"OH": [1.943, 1.949, 1.969, 1.976], "H₂O": [2.1, 2.101]}, "ωB97M-V_chemical_potential_less_that_with_no_outer_waters_kJ_per_mol": -36.6}, {"hydrogen_bonds_given_to_the_outer_waters": 7, "hydrogen_bonds_taken_from_them": 7, "ωB97M-V_charge_on_them_e": -0.07, "B3LYP-D4_bonds_to_the_centre_Å": {"OH": [1.931, 1.963, 1.969, 1.979], "H₂O": [2.084, 2.101]}, "ωB97M-V_chemical_potential_less_that_with_no_outer_waters_kJ_per_mol": -42.4}]}, {"species": "C₂H₂O₄", "spin": "singlet", "the_ligands'_movable_protons_are_on": {"carboxyl O": 2}, "most_positive_proton": {"on": "O", "ωB97M-V_charge_e": 0.444, "B3LYP-D4_bond_length_Å": 0.978}, "ωB97M-V_most_negative_donor's_charge_e": -0.55, "ωB97M-V_levels_eV": {"highest filled": -10.83, "lowest empty": 0.26}, "ωB97M-V_dipole_D": 4.28, "ωB97M-V_SMD_solvation_energy_kJ_per_mol": -45.9, "B3LYP-D4_zero_point_energy_kJ_per_mol": 126.8, "symmetry_number": 1, "searched": {"relaxations by the learned potential": 176, "constitutions ranked by DFT": 1, "forms that DFT began to relax": 4}, "its_clusters_with_outer_waters": [{"hydrogen_bonds_given_to_the_outer_waters": 2, "hydrogen_bonds_taken_from_them": 3, "ωB97M-V_charge_on_them_e": 0.19, "ωB97M-V_chemical_potential_less_that_with_no_outer_waters_kJ_per_mol": -1.9}, {"hydrogen_bonds_given_to_the_outer_waters": 2, "hydrogen_bonds_taken_from_them": 2, "ωB97M-V_charge_on_them_e": 0.16, "ωB97M-V_chemical_potential_less_that_with_no_outer_waters_kJ_per_mol": -6.9}, {"hydrogen_bonds_given_to_the_outer_waters": 2, "hydrogen_bonds_taken_from_them": 4, "ωB97M-V_charge_on_them_e": 0.23, "ωB97M-V_chemical_potential_less_that_with_no_outer_waters_kJ_per_mol": -8.8}]}, {"species": "[RuO(C₂O₄)(H₂O)₃]", "spin": "triplet", "spins_tried": ["triplet", "singlet"], "ωB97M-V_⟨S²⟩": 2.011, "coordination_number": 6, "shape": "octahedral", "opposite_each_other": ["H₂O and O", "H₂O and carboxyl O of C₂O₄", "H₂O and carboxyl O of C₂O₄"], "bonds_to_the_centre": [{"donor": "carboxyl O of C₂O₄", "B3LYP-D4_lengths_Å": [2.018, 2.02], "ωB97M-V_bond_orders": [0.44, 0.44]}, {"donor": "O", "B3LYP-D4_lengths_Å": [1.745], "ωB97M-V_bond_orders": [1.63]}, {"donor": "H₂O", "B3LYP-D4_lengths_Å": [2.117, 2.122, 2.224], "ωB97M-V_bond_orders": [0.28, 0.28, 0.18]}], "ωB97M-V_charges_e": {"Ru": 1.45, "C₂O₄": -1.33, "H₂O, on average": 0.18, "O": -0.64}, "ωB97M-V_spin_on_the_centre": 1.21, "most_positive_proton": {"on": "O", "ωB97M-V_charge_e": 0.448, "B3LYP-D4_bond_length_Å": 0.973}, "ωB97M-V_levels_eV": {"highest filled": -9.359, "lowest empty": -0.484}, "ωB97M-V_dipole_D": 22.12, "ωB97M-V_SMD_solvation_energy_kJ_per_mol": -264.1, "B3LYP-D4_zero_point_energy_kJ_per_mol": 277.5, "symmetry_number": 1, "searched": {"relaxations by the learned potential": 440, "constitutions ranked by DFT": 53, "forms that DFT began to relax": 18}, "other_forms": [{"form": "[Ru(C₂O₄)(OH)₂(H₂O)₂]", "spin": "singlet", "shape": "octahedral", "donors": {"carboxyl O of C₂O₄": 2, "H₂O": 2, "OH": 2}, "free_energy_above_it_with_no_outer_waters_kJ_per_mol": {"ωB97M-V": 20.9, "PBE0-D3(BJ)": 26.8, "r²SCAN-D4": 22.4, "LC-ωPBE-D3(BJ)": 32.9}}, {"form": "[Ru(C₂O₄)(OH)₂(H₂O)]", "spin": "singlet", "shape": "trigonal bipyramidal", "donors": {"carboxyl O of C₂O₄": 2, "OH": 2, "H₂O": 1}, "free_energy_above_it_with_no_outer_waters_kJ_per_mol": {"ωB97M-V": 25.4, "PBE0-D3(BJ)": 23.3, "r²SCAN-D4": 31.8, "LC-ωPBE-D3(BJ)": 30.9}}], "B3LYP-D4_harmonic_wavenumbers_cm⁻¹": "74i 67 73 77 108 120 153 166 171 201 222 248 256 311 326 349 373 385 393 477 498 550 560 577 596 666 740 788 809 850 872 907 1271 1384 1592 1594 1608 1705 1724 3714 3718 3734 3787 3790 3808", "B3LYP-D4_atoms_Å": "Ru 0.000 0.000 0.000; O 0.880 -0.153 -1.812; C 0.778 -1.329 -2.350; O 1.231 -1.633 -3.445; C 0.027 -2.387 -1.480; O -0.393 -1.952 -0.331; O -0.121 -3.532 -1.883; O 1.918 -0.698 0.885; O -0.700 -0.041 2.003; O 0.760 1.942 0.362; O -1.523 0.588 -0.617; H 2.265 -1.520 0.499; H 2.643 -0.053 0.823; H -1.462 -0.630 2.141; H -0.966 0.823 2.363; H 0.295 2.452 1.048; H 0.788 2.515 -0.424", "its_clusters_with_outer_waters": [{"hydrogen_bonds_given_to_the_outer_waters": 6, "hydrogen_bonds_taken_from_them": 5, "ωB97M-V_charge_on_them_e": 0.22, "B3LYP-D4_bonds_to_the_centre_Å": {"carboxyl O of C₂O₄": [2.03, 2.036], "O": [1.763], "H₂O": [2.068, 2.094, 2.164]}, "ωB97M-V_chemical_potential_less_that_with_no_outer_waters_kJ_per_mol": -24.5}], "the_first_cluster's_B3LYP-D4_atoms_Å": "Ru 0.000 0.000 0.000; O 0.523 0.208 -1.950; C 1.270 -0.744 -2.396; O 1.723 -0.796 -3.537; C 1.602 -1.877 -1.375; O 1.086 -1.711 -0.195; O 2.303 -2.823 -1.701; O 1.921 0.916 0.396; O -0.236 -0.140 2.076; O -0.953 1.833 0.095; O -1.521 -0.813 -0.366; H 2.075 1.875 0.156; H 2.262 0.756 1.307; H -0.426 -1.046 2.456; H -0.920 0.499 2.425; H -1.322 2.100 0.967; H -0.642 2.618 -0.446; O 2.354 3.404 -0.405; H 2.501 4.042 0.310; H 1.486 3.656 -0.806; O -3.865 0.569 -0.765; H -2.996 0.105 -0.702; H -3.629 1.495 -0.930; O 1.412 1.512 -5.041; H 1.527 0.687 -4.512; H 2.257 1.980 -4.958; O -2.060 1.697 2.562; H -2.151 2.223 3.370; H -2.914 1.193 2.435; O -4.177 0.161 1.985; H -3.759 -0.730 1.996; H -4.210 0.373 1.023; O -0.636 2.920 -3.918; H -0.859 3.622 -4.547; H 0.122 2.430 -4.332; O 2.420 0.032 2.925; H 1.441 0.069 2.962; H 2.738 0.539 3.687; O -4.166 -4.457 0.501; H -3.696 -3.679 0.885; H -5.042 -4.442 0.913; O -0.494 -2.591 3.082; H -0.530 -2.603 4.051; H 0.449 -2.794 2.840; O -2.826 -2.278 1.530; H -2.096 -2.525 2.134; H -2.365 -1.801 0.798; O 2.066 -2.742 2.199; H 2.385 -1.899 2.579; H 1.798 -2.487 1.288; O -0.138 3.793 -1.445; H -0.309 3.511 -2.389; H -0.584 4.646 -1.330"}], "run_times": ["a search by a learned potential (OrbMol-v2, with a cheap continuum), with single points by B3LYP-D4 in C-PCM water in PySCF, 4 runs (3 to 18 atoms): 18 to 158 s each on 8 vCPUs (AMD EPYC).", "relaxation of the likeliest forms by B3LYP-D4 in C-PCM water, in PySCF, 6 runs (15 to 20 atoms): 127 to 1,889 s each on 8 vCPUs (AMD EPYC, Intel Xeon).", "a search by a learned potential (OrbMol-v2, with a cheap continuum), with single points and forces by B3LYP-D4 in C-PCM water in PySCF, 3 runs (15 atoms): 123 to 174 s each on 8 vCPUs (AMD EPYC, Intel Xeon).", "relaxation of the likeliest forms by B3LYP-D4 in C-PCM water, in PySCF, 3 runs (3 to 12 atoms): 17 to 244 s each on 4 vCPUs (AMD EPYC, Intel Xeon).", "vibrations by B3LYP-D4 in C-PCM water, in PySCF, 3 runs (3 to 12 atoms): 5 to 330 s each on 4 vCPUs (AMD EPYC).", "def2-TZVPD single points in PySCF, in four functionals in SMD water, and in ωB97M-V also in C-PCM and a vacuum, 21 runs (3 to 20 atoms): 11 to 1,130 s each on 4 vCPUs (AMD EPYC, Intel Xeon).", "vibrations by B3LYP-D4 in C-PCM water, in PySCF, 6 runs (14 to 17 atoms): 199 to 504 s each on 16 vCPUs (AMD EPYC, Intel Xeon).", "a search of outer waters by a learned potential (OrbMol-v2, with a cheap continuum), 8 runs (44 to 53 atoms): 419 to 1,025 s each on 32 vCPUs (AMD EPYC, Intel Xeon).", "relaxation with outer waters by B3LYP-D4 in C-PCM water, in PySCF, 8 runs (44 to 53 atoms): 292 to 1,867 s each on 16 vCPUs (AMD EPYC, Intel Xeon).", "def2-TZVPD single points in PySCF, in three functionals in SMD water, 7 runs (44 to 51 atoms): 649 to 1,469 s each on 16 vCPUs (AMD EPYC, Intel Xeon).", "vibrations with outer waters by B3LYP-D4 in C-PCM water, in PySCF, 12 runs (44 to 53 atoms): 1,257 to 2,753 s each on 32 vCPUs (AMD EPYC, Intel Xeon).", "a search by a learned potential (OrbMol-v2, with a cheap continuum), with single points and forces by B3LYP-D4 in C-PCM water in PySCF, 2 runs (20 atoms): 470 to 665 s each on 16 vCPUs (AMD EPYC).", "def2-TZVPD single points in PySCF, in three functionals in SMD water (53 atoms): 1,291 s on 32 vCPUs (Intel Xeon)."]}